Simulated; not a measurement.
{"formula": "K2Cr3O10", "space_group": "P2_1/c", "property": "effective masses", "method": {"name": "r²SCAN without spin–orbit coupling or phonons, as the bare bands' conductivity masses, averaged over each edge's carriers at 300 K", "program": "The DFT code and BoltzTraP2 26.3.1"}, "notes": ["A carrier's mass is the harmonic mean over directions.", "The distance to the next band is the least at one k-point, among the states within 0.1 eV of the edge.", "A density-of-states mass gives the effective density of states at 300 K, and can lie under the conductivity mass where a band isn't parabolic.", "Values are capped at 50 mₑ. A heavier mass is only rough, and the interpolation's noise can make it far too light.", "Coordinates of k are in the reciprocal axes of the conventional cell.", "The remaining notes are on the crystal's structure and ground state.", "The gap in r²SCAN is typically 20 to 30% too narrow, by our tests."], "caution": "Some of these results are doubtful; see the notes after them.", "values": {"electron_mass_mₑ": 30, "electron_masses_by_direction_mₑ": {"along b": 27, "at 10° from c": 28, "at 10° from the normal to the bc plane": 39}, "electron_density_of_states_mass_mₑ": 15, "effective_density_of_conduction_states_at_300_K_per_cm3": 1.5e+21, "conduction_bottom_at": "near k = (0.14, 0.04, 0.25)", "distance_to_the_next_conduction_band_eV": 0.0, "hole_mass_mₑ": 44, "hole_masses_by_direction_mₑ": {"at 7° from the normal to the ab plane": 16, "at 7° from a": "over 50", "along b": "over 50"}, "hole_density_of_states_mass_mₑ": 22, "effective_density_of_valence_states_at_300_K_per_cm3": 2.5e+21, "valence_top_at": "zone-boundary point k = (0.5, 0, 0)", "distance_to_the_next_valence_band_eV": 0.0}, "structure": {"cell": {"a": 7.405, "b": 17.621, "c": 9.599, "beta": 130.03}, "sites": [["K", "4e", 0.0155, 0.0928, 0.3773], ["K", "4e", 0.4227, 0.2014, 0.941], ["Cr", "4e", 0.0554, 0.7201, 0.5282], ["Cr", "4e", 0.2438, 0.5881, 0.8331], ["Cr", "4e", 0.4161, 0.5029, 0.6524], ["O", "4e", 0.0413, 0.6407, 0.6395], ["O", "4e", 0.0738, 0.6926, 0.3782], ["O", "4e", 0.1364, 0.5657, 0.9263], ["O", "4e", 0.1791, 0.2303, 0.5648], ["O", "4e", 0.1969, 0.5232, 0.4469], ["O", "4e", 0.3154, 0.5063, 0.7823], ["O", "4e", 0.2832, 0.7314, 0.1802], ["O", "4e", 0.3818, 0.0664, 0.7614], ["O", "4e", 0.4724, 0.6382, 0.9669], ["O", "4e", 0.4849, 0.5799, 0.3337]], "relaxed_in": "r²SCAN", "starting_structure": "a measured one from the Crystallography Open Database"}, "ground_state": {"method": "r²SCAN", "program": "dft", "energy_above_hull_meV_per_atom": 17, "magnetic_order": "none"}, "notes_on_the_results": {"notes": ["The valence band comes within 0.02 eV of its top at a point near k = (0.14, 0.04, 0.25) too.", "Holes, whose edge lies at the zone-boundary point k = (0.5, 0, 0): 15.8 mₑ at 7° from the normal to the ab plane, 250 at 7° from a and 1400 along b, with a harmonic mean of 44.0. Their band comes within 0.02 eV of that edge at a point near k = (0.14, 0.04, 0.25), where the gap counts as direct. Their density-of-states mass, with all bands and valleys, is 21.6 mₑ. Two bands meet at the edge, to within 5 meV."], "on_the_method": {"known_error": "We have no test on bands as narrow as its electrons' and holes', whose masses depend strongly on the functional, and whose real carriers often hop as small polarons."}}, "run_times": {"this_property": ["r²SCAN single point with band energies, 5 runs (60 atoms, 12 k-points): from 14 s (bands at 2 k-points) to 2.5 min (bands at 320 k-points) on 16 vCPUs, summing to 7.0 min.", "BoltzTraP2, band interpolation and Boltzmann transport (60 atoms, 20 bands, 118 irreducible k-points): 6 s on 4 vCPUs (AMD EPYC).", "Together these used 1.9 vCPU-hours."]}}